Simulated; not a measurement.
{"formula": "Rb2Mn2(SO4)3", "space_group": "P2_13", "property": "magnetic ground state among collinear orders", "method": {"name": "r²SCAN+U (U = 1.7 eV on Mn)", "program": "dft", "known_error": "On oxides and halides with a U in our tests, it told rightly whether a magnet has a net moment or is an antiferromagnet in 158 of 184, missed measured ordered moments by 0.3 μB on average, and gave an order to 10 of 11 that really have none. Its competing phases and elements may have used any of our builds. Put on one zero, their energies agreed within 0.13 meV per atom in nine of ten, but about one magnetic run in fifty ended in another state."}, "notes": ["The moments are spins alone, and a site's is that within a sphere whose radius is about 0.4 of its atom's shortest bond.", "A label such as Mn1 counts that element's sites, in the structure's order.", "In our tests on oxides of divalent Mn or Ni, the gap in r²SCAN with a U was mostly too narrow, by up to 1.8 eV."], "caution": "Some of these results are doubtful; see the notes after them.", "structure": {"cell": {"a": 10.23}, "sites": [["Rb", "4a", 0.0497, 0.0497, 0.0497], ["Rb", "4a", 0.816, 0.816, 0.816], ["Mn", "4a", 0.3346, 0.3346, 0.3346], ["Mn", "4a", 0.5945, 0.5945, 0.5945], ["S", "12b", 0.0173, 0.2184, 0.3764], ["O", "12b", 0.0014, 0.0572, 0.7425], ["O", "12b", 0.0003, 0.081, 0.3335], ["O", "12b", 0.0364, 0.8055, 0.2255], ["O", "12b", 0.0988, 0.8439, 0.7467]], "relaxed_in": "r²SCAN+U (U = 1.7 eV on Mn)", "starting_structure": "a measured one from the Crystallography Open Database"}, "values": {"magnetic_order": "antiferromagnetic", "kind_of_order_is_decided_in_this_method": false, "net_moment_μB_per_formula_unit": 0.0, "site_moments_μB": {"Mn1": [4.28, -4.28], "Mn2": [4.3, -4.3]}, "list_of_orders": [{"order": "the ground state's order (spins opposed in none of the Mn1–Mn2 pairs at 4.60 Å, 2/3 at 5.08 Å and 2/3 of the Mn2–Mn2 pairs at 6.33 Å)", "energy_meV_per_magnetic_atom": -2.9}, {"order": "spins opposed in all of the Mn1–Mn2 pairs at 4.60 Å, 1/3 at 5.08 Å and 1/3 of the Mn2–Mn2 pairs at 6.33 Å", "energy_meV_per_magnetic_atom": -2.9}, {"order": "spins opposed in half of the Mn1–Mn2 pairs at 4.60 Å, half at 5.08 Å and 2/3 of the Mn2–Mn2 pairs at 6.33 Å", "energy_meV_per_magnetic_atom": -2.8}, {"order": "parallel spins", "energy_meV_per_magnetic_atom": 0}]}, "ground_state": {"method": "r²SCAN+U", "program": "dft", "energy_above_hull_meV_per_atom": 0}, "notes_on_the_results": {"notes": ["By their coarse meshes of k-points, the list's energies can be several meV off.", "The magnetic order is undecided, since the lowest states are too close to rank with confidence. One of them has a net moment of 2.5 μB per formula unit, and the values are for another. Spins are parallel out to 4.60 Å, and opposed in 2/3 of the Mn1–Mn2 pairs at 5.08 Å and in 2/3 of the Mn2–Mn2 pairs at 6.33 Å.", "This is the lowest state found from 22 collinear starts. The list's distances and energies, per Mn, are from rougher runs with fewer k-points, on the structure relaxed from parallel spins. With the full k-points, and relaxed only where that promised a gain, this state lies 2.9 meV per Mn below parallel spins. Relaxing this order promised next to no gain, so its structure is the one to which the parallel start relaxed. The list leaves out further states, from −2.8 up."]}}